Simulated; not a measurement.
{"formula": "Hf5Mn4Ni", "space_group": "P4/mmm", "property": "Bader charges", "method": {"name": "r²SCAN, with Bader's analysis of the density", "program": "our DFT code", "known_error": "In our tests on over 100 crystals, our DFT code's and VASP's mean charges of an element differed by 0.01 e in the median, and by about 0.3 e at most, in perchlorates, where our DFT code's match a calculation with all the electrons."}, "notes": ["Sites are numbered by element in the order of the structure's list, and are given only where an element's atoms differ by 0.05 e or more.", "A Bader charge is not an oxidation state: in a salt it's usually smaller, and in an alloy it also counts how the atoms share the space.", "Our own script averages the atoms' charges, and gives any maximum of the density on a bond between two like atoms of a non-metal or metalloid to those atoms.", "Electrons between the atoms, as in an electride, count as an atom's unless the density has a maximum there.", "The values leave out spin–orbit coupling.", "The remaining notes are on the crystal's structure and ground state.", "r²SCAN can give a metal moments that are too large, or that the real one lacks, and can choose the wrong order.", "r²SCAN's large moments on Mn made several metals' volumes over 5% too large in our tests."], "caution": "The crystal's structure or ground state is in some doubt; see the notes after the results.", "structure": {"cell": {"a": 3.169, "c": 16.518}, "sites": [["Hf", "1a", 0, 0, 0], ["Hf", "2g", 0, 0, 0.2191], ["Hf", "2g", 0, 0, 0.4033], ["Mn", "2h", 0.5, 0.5, 0.1115], ["Mn", "2h", 0.5, 0.5, 0.313], ["Ni", "1d", 0.5, 0.5, 0.5]], "relaxed_in": "r²SCAN", "starting_structure": "a calculated one from the Alexandria database"}, "values": {"mean_charges_e": {"Hf": 1.07, "Mn": -1.01, "Ni": -1.32}, "charges_of_unlike_sites_e": {"Hf1": 0.86, "Hf2": 1.02, "Hf3": 1.23, "Mn1": -0.82, "Mn2": -1.2}, "mean_basin_volumes_Å3": {"Hf": 15.4, "Mn": 17.9, "Ni": 17.4}}, "ground_state": {"method": "r²SCAN", "program": "our DFT code", "energy_above_hull_meV_per_atom": 110, "magnetic_order": "antiferromagnetic", "kind_of_order_is_decided_in_this_method": false}, "notes_on_the_results": {"notes": ["The remaining notes are on the crystal's structure and ground state.", "The magnetic order is undecided, since the lowest states are too close to rank with confidence."]}, "run_times": {"this_property": ["Our DFT code, r²SCAN single point with Bader charges (20 atoms, 256 k-points, spin-polarised): 90 s on 16 vCPUs (AMD EPYC)."]}}